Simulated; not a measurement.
{"material": "Fm-3m BaF₂(111) on Im-3m Ta(110)", "what": "A dielectric film's permittivity, and the inverse capacitance of its ideal interface, calculated in r²SCAN+rVV10", "check_against_measurements": "The interface capacitance from this method failed its check against measurements, so it is only an ideal, abrupt interface's and shouldn't be taken for a real device's. On six measured capacitors it did worse than guessing, being about 60 m²/F too low for two of amorphous Al₂O₃, for which sapphire stood in, and from 7 too low to 9 too high for the others. The permittivities were far better than guessing, but also missed the bars that were set beforehand: the static one through a few crystals with soft modes, and the electronic one narrowly.", "cell": {"method": "Both lattices are from r²SCAN+rVV10 in VASP, and the electrode is strained to fit the film. This is the pair's smallest fit, whose faces needn't be those that would grow. The learned potential PET-MAD, with D3's dispersion, relaxed 32 placings and chose the endings and how the two lie. r²SCAN+rVV10 in our DFT code then relaxed the stack to 0.01 eV/Å, within any symmetry that it nearly had, and with the electrode's last 3 Å held where that potential left it. The DFT runs have no spin. It wasn't searched for unstable modes, and nothing tests whether the two would react.", "film": {"bulk_lattice_lengths_A": [6.155, 6.155, 6.155], "atoms": 108, "thickness_between_outer_atoms_A": 19.9, "plane_at_the_interface_before_relaxing": "6 F"}, "electrode": {"bulk_lattice_lengths_A": [3.294, 3.294, 3.294], "atoms": 65, "thickness_between_outer_atoms_A": 9.5, "plane_at_the_interface_before_relaxing": "13 Ta", "strain_in_the_plane": "+2.8% and −4.0%"}, "shortest_distance_across": "2.04 Å, from the electrode's Ta to the film's F"}, "definitions": "The permittivity is along the film's normal. For a film of thickness t, 1/C per area is t/(ε ε₀) plus this one interface's inverse capacitance, and a capacitor's other interface adds its own. t counts from where the film would begin if all its atoms had the density of its middle, and each Å by which that plane is moved into the film adds 11.29/ε m²/F. A negative value only means that the film acts thinner than t. The added oxide thickness is the same quantity in Å of SiO₂. The electrode's imperfect screening is included. A small part of that, the Fermi level's rise within its bands, was worked out from its levels outside the program. Here t counts from 1.39 Å above the electrode's highest atom. Our DFT code's own output counts t from the input's dielectric_boundary, midway between the two sides, and lacks that small part, so it prints another value.", "with_relaxed_ions": {"method": "r²SCAN+rVV10, on 3×3 k-points with 0.15 eV of Gaussian smearing. A charged sheet over the film draws in 3×10¹² electrons per cm², and the values come from a straight line through the potential's change in the film. The ions relax in its field, at 0 K, with the film free along its normal and in shear but clamped in its plane. Constant forces cancel those that the first relaxation left.", "program": "Our DFT code (PAW, 500 eV)", "known_error": "The permittivity was a median of 4% from measurements at room temperature, on 39 crystals, but four of the five measured above 30 came out 18 to 110% too high. The inverse capacitance failed its check, and in trials on about 40 stacks a thicker film, a tighter relaxation or an electrode's finer k-mesh moved it by up to 0.8 m²/F, but for one that then fell into another structure.", "errors_from_the_lines_bend_and_any_leak_alone": {"permittivity": 0.02, "inverse_capacitance_m2_per_F": 0.05}, "static_permittivity": 7.41, "inverse_interface_capacitance_m2_per_F": -1.4, "added_oxide_thickness_A": -0.5}, "with_frozen_ions": {"method": "r²SCAN+rVV10, on 3×3 k-points with 0.15 eV of Gaussian smearing. A charged sheet over the film draws in 3×10¹² electrons per cm², and the values come from a straight line through the potential's change in the film. The ions are frozen.", "program": "Our DFT code (PAW, 500 eV)", "known_error": "The permittivity was 5% too high on average, against 36 measured crystals. This inverse capacitance wasn't compared with measurements. A k-mesh twice as fine moved it by up to 0.3 m²/F on ten electrodes. VASP repeated it within 0.5 on five of the six stacks that had a value in both codes.", "errors_from_the_lines_bend_and_any_leak_alone": {"permittivity": 0.006, "inverse_capacitance_m2_per_F": 0.1}, "electronic_permittivity": 2.3, "inverse_interface_capacitance_m2_per_F": -2.9, "added_oxide_thickness_A": -1.0}, "bulk_crystal": {"method": "The dielectric response of the film's bulk crystal in r²SCAN+rVV10, along the film's normal, at 0 K and in a fixed cell", "program": "our DFT code", "known_error": "Against measurements, the electronic value was 5% too high on average (41 crystals). The static one was a median of 5% off (43), but up to 60% too high where a mode is soft, and over three times too high in rutile.", "pressure_at_this_lattice_GPa": 0.2, "static_permittivity": 7.33, "electronic_permittivity": 2.3}, "structure": {"about": "As relaxed above. The first 108 atoms are the film's.", "cell_in_the_plane_A": [[-8.705, 0.0], [2.176, -11.308]], "symbols": "F Ba F F Ba F F Ba F F Ba F F Ba F F Ba F F Ba F F Ba F F Ba F F Ba F F Ba F F Ba F F Ba F F Ba F F Ba F F Ba F F Ba F F Ba F F Ba F F Ba F F Ba F F Ba F F Ba F F Ba F F Ba F F Ba F F Ba F F Ba F F Ba F F Ba F F Ba F F Ba F F Ba F F Ba F F Ba F F Ba F Ta Ta Ta Ta Ta Ta Ta Ta Ta Ta Ta Ta Ta Ta Ta Ta Ta Ta Ta Ta Ta Ta Ta Ta Ta Ta Ta Ta Ta Ta Ta Ta Ta Ta Ta Ta Ta Ta Ta Ta Ta Ta Ta Ta Ta Ta Ta Ta Ta Ta Ta Ta Ta Ta Ta Ta Ta Ta Ta Ta Ta Ta Ta Ta Ta", "positions_A": "-4.79 -8.07 37.30; -2.61 -6.81 36.50; -4.79 -5.56 35.59; -2.61 -6.81 33.87; -4.79 -5.56 32.95; -4.79 -8.07 32.06; -4.79 -5.56 30.28; -4.79 -8.07 29.39; -2.61 -6.81 28.50; -4.79 -8.08 26.73; -2.62 -6.82 25.84; -4.79 -5.55 24.93; -2.63 -6.81 23.18; -4.78 -5.54 22.26; -4.79 -8.05 21.40; -4.74 -5.54 19.54; -4.87 -8.03 18.74; -0.76 -5.88 17.45; -6.96 -4.30 37.31; -4.79 -3.04 36.50; -6.96 -1.79 35.59; -4.79 -3.04 33.87; -6.96 -1.79 32.95; -6.96 -4.30 32.06; -6.96 -1.79 30.28; -6.96 -4.30 29.38; -4.79 -3.04 28.49; -6.96 -4.29 26.72; -4.78 -3.04 25.81; -6.96 -1.79 24.91; -4.77 -3.03 23.14; -6.94 -1.80 22.22; -6.95 -4.33 21.35; -6.90 -1.82 19.57; -7.03 -4.49 18.66; -5.23 -2.84 17.63; -0.44 -8.07 37.31; -6.96 -6.81 36.50; -0.43 -5.56 35.59; -6.96 -6.81 33.87; -0.43 -5.56 32.95; -0.43 -8.07 32.06; -0.43 -5.56 30.28; -0.43 -8.07 29.39; -6.96 -6.81 28.50; -0.44 -8.08 26.72; -6.96 -6.81 25.84; -0.44 -5.55 25.00; -6.96 -6.81 23.17; -0.45 -5.55 22.34; -0.46 -8.10 21.43; -0.47 -5.57 19.84; -0.49 -8.11 18.78; -7.11 -7.26 17.60; -2.61 -4.30 37.31; -0.43 -3.05 36.50; -2.61 -1.79 35.59; -0.43 -3.04 33.87; -2.61 -1.79 32.96; -2.61 -4.30 32.06; -2.61 -1.79 30.28; -2.61 -4.30 29.39; -0.43 -3.04 28.49; -2.61 -4.29 26.72; -0.43 -3.03 25.82; -2.61 -1.79 24.89; -0.43 -3.02 23.15; -2.61 -1.78 22.20; -2.64 -4.27 21.32; -2.61 -1.75 19.44; -2.59 -4.25 18.58; -0.32 -3.20 17.66; -4.79 -0.53 37.31; -0.44 -10.58 36.50; -2.61 -9.33 35.59; -0.44 -10.58 33.87; -2.61 -9.33 32.96; -4.79 -0.53 32.06; -2.61 -9.33 30.28; -4.79 -0.53 29.39; -0.44 -10.59 28.50; -4.79 -0.53 26.72; -0.44 -10.59 25.82; -2.62 -9.33 24.94; -0.44 -10.60 23.15; -2.63 -9.34 22.28; -2.59 -11.81 21.27; -2.69 -9.29 19.59; -2.61 -11.74 18.53; 0.08 -10.42 17.63; -9.14 -0.53 37.31; -4.79 -10.58 36.50; -6.96 -9.33 35.59; -4.79 -10.58 33.87; -6.96 -9.33 32.96; -0.44 -0.53 32.06; -6.96 -9.33 30.28; -0.44 -0.53 29.39; -4.79 -10.59 28.50; -0.44 -0.53 26.72; -4.79 -10.59 25.83; -6.96 -9.33 24.95; -4.79 -10.61 23.15; -6.97 -9.34 22.29; -0.42 -0.56 21.32; -6.96 -9.34 19.67; -9.01 -0.62 18.65; -4.91 -10.32 17.62; 0.58 -10.43 6.00; -6.53 -9.99 8.22; 0.60 -10.41 10.58; -6.56 -9.98 13.04; 0.42 -10.35 15.50; -7.96 -0.86 6.00; -6.37 -0.43 8.22; -7.97 -0.87 10.59; -6.37 -0.42 12.89; -7.97 -0.88 15.08; -0.93 -6.08 6.00; 0.66 -5.64 8.22; -0.92 -6.07 10.58; 0.64 -5.65 12.94; -0.97 -6.06 15.42; 1.41 -7.82 6.00; -5.70 -7.38 8.22; 1.42 -7.83 10.63; -5.71 -7.41 12.97; 1.49 -7.79 15.48; -4.95 -9.56 6.00; -3.35 -9.12 8.22; -4.96 -9.57 10.59; -3.38 -9.15 12.94; -4.92 -9.61 15.45; -2.60 -11.30 6.00; -1.01 -10.86 8.22; -2.61 -11.29 10.57; -0.99 -10.83 12.91; -2.58 -11.37 15.03; -0.09 -3.47 6.00; -7.20 -3.04 8.22; -0.08 -3.47 10.58; -7.20 -3.04 13.01; -0.11 -3.40 15.46; -6.45 -5.21 6.00; -4.86 -4.78 8.22; -6.45 -5.22 10.58; -4.86 -4.80 12.88; -6.46 -5.15 15.06; -4.11 -6.95 6.00; -2.52 -6.51 8.22; -4.11 -6.96 10.57; -2.52 -6.53 12.93; -4.12 -7.03 15.20; -1.77 -8.69 6.00; -0.17 -8.25 8.22; -1.76 -8.68 10.60; -0.16 -8.23 13.01; -1.85 -8.66 15.17; -5.62 -2.60 6.00; -4.02 -2.17 8.22; -5.62 -2.61 10.57; -4.03 -2.18 12.91; -5.53 -2.67 15.54; -3.27 -4.34 6.00; -1.68 -3.91 8.22; -3.26 -4.34 10.58; -1.64 -3.89 12.92; -3.23 -4.38 15.05; -2.44 -1.73 6.00; -0.84 -1.30 8.22; -2.43 -1.71 10.57; -0.86 -1.29 12.91; -2.45 -1.73 15.11"}, "notes_on_the_results": {"warnings": ["At the interface, 1 F of the film's atoms lost at least half of their bonds within it."]}, "run_times": ["structure search with the learned potential PET-MAD and D3 (173 atoms): 128 s on 16 vCPUs (AMD EPYC).", "r²SCAN+rVV10 relaxation of the stack in our DFT code (173 atoms): 1,279 s on 32 vCPUs (AMD EPYC).", "r²SCAN+rVV10 gating of the stack with frozen ions in our DFT code (173 atoms): 989 s on 32 vCPUs (AMD EPYC).", "r²SCAN+rVV10 gating of the stack with relaxed ions in our DFT code (173 atoms): 3,112 s on 60 vCPUs (Intel Xeon).", "r²SCAN+rVV10 dielectric response of the bulk crystal in our DFT code (3 atoms): 16 s on 16 vCPUs (AMD EPYC)."]}